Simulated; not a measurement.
{"material": "amorphous Si₅₁H₄₉ at 1.760 g/cm³", "nominal_atomic_percent": {"H": 49.0, "Si": 51.0}, "how_its_cells_were_made": "Learned potentials (NEPs) cooled 6 melts of about 151 atoms (starting temperature 2200 to 2300 K) at 4.8 to 330 K/ps, at the stated density. Of several coolings of each, the amorphous one of lowest energy was annealed by the learned potential PET-MAD. The amorphous ones were 6 from NEP89. VASP, in r²SCAN+rVV10 without spin, then relaxed each glass's atoms at 0 K. Springs hindered gas molecules from forming while it was hot. The density is an input. So fast a quench leaves far more dangling bonds than a real film has, and the composition may really crystallise or unmix.", "cell": "Number 3 of 6. One cell's values scatter about the glass's.", "atoms_in_the_cell": {"H": 74, "Si": 77}, "structure": {"method": "A learned potential's quench, last relaxed in r²SCAN+rVV10 by our DFT code.", "cubic_cell_side_angstrom": 12.828, "positions_angstrom": {"H": [[5.9, 9.32, 10.03], [9.23, 2.92, 1.61], [2.38, 1.83, 11.97], [0.39, 3.5, 10.46], [9.7, 2.58, 11.99], [11.84, 5.44, 7.02], [0.85, 6.74, 7.2], [6.16, 7.08, 10.1], [5.8, 4.08, 7.76], [3.07, 8.33, 10.23], [1.18, 10.85, 7.62], [1.29, 9.55, 6.02], [4.0, 3.6, 11.55], [0.28, 0.34, 12.54], [5.56, 1.89, 6.87], [7.69, 1.41, 10.33], [10.57, 4.26, 3.1], [3.48, 10.04, 11.66], [10.34, 8.86, 1.56], [12.53, 4.04, 2.88], [6.03, 7.67, 0.14], [5.33, 1.85, 10.79], [7.52, 2.21, 12.42], [8.25, 4.5, 12.66], [2.1, 12.19, 2.37], [10.3, 10.58, 0.51], [6.22, 4.04, 11.5], [11.88, 1.51, 2.47], [6.36, 5.98, 7.9], [3.83, 9.38, 2.03], [11.06, 4.1, 10.78], [2.69, 9.06, 4.17], [8.3, 0.42, 0.88], [2.81, 1.94, 2.39], [0.71, 1.68, 8.22], [11.5, 2.16, 4.92], [1.27, 11.29, 11.4], [9.25, 3.06, 9.54], [1.2, 1.18, 10.5], [3.8, 12.44, 11.45], [6.72, 0.06, 5.86], [2.4, 10.93, 9.68], [8.31, 7.46, 11.82], [8.88, 0.39, 11.79], [3.03, 2.48, 9.86], [10.47, 0.46, 0.83], [12.7, 8.92, 0.27], [12.08, 2.45, 12.26], [1.44, 1.78, 4.3], [1.8, 9.8, 1.93], [3.8, 9.37, 8.34], [2.98, 12.74, 4.52], [4.71, 6.3, 2.28], [4.59, 4.41, 1.64], [0.68, 9.47, 9.38], [10.05, 6.52, 1.38], [11.2, 4.86, 0.14], [10.22, 4.48, 5.5], [1.8, 1.92, 6.38], [5.25, 5.09, 9.85], [7.74, 6.54, 1.65], [0.76, 11.79, 5.76], [3.36, 11.46, 0.77], [4.15, 2.27, 0.67], [0.51, 4.3, 12.61], [12.11, 3.13, 6.56], [10.05, 6.54, 4.35], [7.96, 8.68, 1.24], [2.93, 7.09, 3.52], [12.57, 6.24, 11.2], [1.54, 4.6, 6.39], [4.26, 0.47, 1.7], [3.25, 7.35, 0.92], [12.39, 7.97, 5.88]], "Si": [[0.64, 4.24, 9.19], [4.05, 11.25, 12.32], [5.13, 9.19, 2.75], [9.23, 9.61, 4.39], [3.74, 12.73, 7.53], [9.6, 3.99, 8.42], [7.86, 8.74, 7.92], [11.08, 10.88, 12.11], [2.21, 6.75, 0.05], [4.53, 7.02, 3.56], [6.37, 2.71, 7.81], [1.11, 4.5, 2.82], [7.94, 11.39, 3.52], [9.18, 3.81, 2.81], [3.96, 6.44, 7.14], [0.5, 0.66, 9.3], [7.32, 12.25, 1.35], [1.8, 6.07, 6.28], [8.9, 10.63, 9.6], [11.0, 0.88, 5.5], [9.67, 7.18, 11.26], [4.19, 8.77, 7.03], [12.01, 11.28, 2.92], [1.35, 6.52, 4.0], [5.48, 0.24, 2.51], [7.06, 3.6, 12.64], [7.69, 8.19, 5.42], [7.0, 11.84, 6.89], [7.01, 6.84, 8.91], [4.21, 3.18, 4.93], [10.99, 2.71, 11.27], [10.94, 9.2, 2.88], [0.08, 7.51, 0.74], [10.58, 9.2, 10.52], [7.52, 5.43, 2.6], [11.8, 4.08, 7.64], [10.95, 6.33, 0.2], [3.2, 2.15, 6.86], [6.32, 1.48, 9.75], [9.2, 11.63, 7.53], [9.17, 6.1, 9.22], [8.17, 2.46, 4.46], [2.34, 2.7, 3.57], [6.53, 8.86, 0.88], [5.74, 12.28, 8.79], [7.26, 5.95, 4.85], [12.38, 7.39, 3.02], [2.67, 9.69, 5.51], [1.19, 11.15, 1.81], [1.75, 4.54, 0.57], [12.23, 11.81, 5.17], [10.88, 0.41, 2.25], [3.73, 11.76, 5.36], [12.38, 8.52, 9.14], [5.96, 2.27, 3.62], [6.63, 10.6, 10.24], [11.56, 8.54, 6.97], [6.27, 9.67, 6.43], [1.87, 11.75, 8.57], [2.65, 6.94, 10.58], [8.45, 2.68, 6.84], [9.65, 7.3, 7.27], [0.4, 11.68, 12.53], [0.46, 6.47, 9.91], [3.19, 2.91, 12.58], [6.33, 10.88, 12.56], [5.58, 11.2, 3.94], [9.95, 0.99, 7.56], [9.49, 5.77, 5.51], [3.92, 5.42, 9.28], [5.01, 5.46, 5.31], [2.8, 3.46, 8.77], [11.05, 0.99, 9.66], [5.97, 3.88, 1.87], [10.59, 10.45, 6.12], [9.27, 0.47, 3.96], [9.77, 12.38, 10.95]]}}, "density": {"method": "It's an input.", "g_per_cm3": 1.76}, "pressure": {"method": "The static pressure at that density, in r²SCAN+rVV10 by our DFT code.", "known_error": "It was within 1.5 GPa of VASP's in 19 films. It depends on the quench, and isn't a prediction of a deposited film's stress.", "gpa": 2.3}, "thermal_conductivity": {"method": "Calculated by the harmonic theory of Allen and Feldman, in r²SCAN+rVV10 without spin, by our plane-wave PAW DFT code. That relaxed the cell's atoms again at its volume, to 0.003 eV/Å, and found its force constants by perturbation theory, at 500 eV and the k-point (¼, ¼, ¼). They were interpolated to 4×4×4 wavevectors, with the long-ranged forces of the Born charges. A mode's diffusivity sums its couplings to the others by the heat flux, and we gave that sum's delta function a Gaussian's standard deviation of 1.1 meV, which is four spacings of the lower half of the modes. The modes have Bose–Einstein statistics, and the structure is frozen at every temperature. Anharmonicity, the long free paths of sound waves, any electrons' heat and a film's interfaces are left out.", "known_error": "It failed its check, and can read far too low. For 17 films of silicon nitride, silicon and carbon at room temperature, it gave a median 0.7 of the measured value, and 0.4 to 1.0 for eight in ten. It told them apart no better than one constant does. Hydrogenated silicon came out at a third of the measured value, and a bulk diamond-like carbon at under a tenth. Three carbon films read 0.8 to 1.5 at room temperature, and 0.4 to 0.9 at 100 K.", "at_300_k_w_per_m_k": 0.428, "along_x_y_and_z_at_300_k_w_per_m_k": [0.404, 0.449, 0.43], "by_temperature_w_per_m_k": {"100 K": 0.268, "150 K": 0.333, "200 K": 0.376, "250 K": 0.406, "300 K": 0.428, "400 K": 0.454, "500 K": 0.468, "600 K": 0.477}}, "dielectric_response": {"method": "Perturbation theory in r²SCAN+rVV10 by our DFT code, on a shifted 2×2×2 mesh, with the ions' part from the harmonic modes at Γ. One soft mode can dominate that part in a cell.", "known_error": "These weren't checked against measurements, and defect levels in a quenched cell's gap can inflate them. In 16 cells the electronic constant was a median 7% above that of a method in VASP, and the static one 11%.", "electronic_dielectric_constant": 7.63, "static_dielectric_constant": 9.18, "mean_born_charges_e": {"H": -0.52, "Si": 0.5}}, "run_times": ["r²SCAN+rVV10 relaxation, perturbation theory with a field and Allen–Feldman sums in our DFT code (151 atoms): 3,066 s on 16 vCPUs (Intel Xeon)."]}